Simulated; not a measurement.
{"formula": "KBaAsO4", "space_group": "Pnma", "property": "Bader charges", "method": {"name": "r²SCAN, with Bader's analysis of the density", "program": "our DFT code", "known_error": "In our tests on over 100 crystals, our DFT code's and VASP's mean charges of an element differed by 0.01 e in the median, and by about 0.3 e at most, in perchlorates, where our DFT code's match a calculation with all the electrons."}, "notes": ["A Bader charge is not an oxidation state: in a salt it's usually smaller, and in an alloy it also counts how the atoms share the space.", "Our own script averages the atoms' charges, and gives any maximum of the density on a bond between two like atoms of a non-metal or metalloid to those atoms.", "The remaining notes are on the crystal's structure and ground state.", "The gap in r²SCAN is typically 20 to 30% too narrow, by our tests."], "values": {"mean_charges_e": {"K": 0.87, "Ba": 1.66, "As": 2.75, "O": -1.32}, "mean_basin_volumes_Å3": {"K": 19.5, "Ba": 23.6, "As": 7.7, "O": 16.8}}, "structure": {"cell": {"a": 7.787, "b": 5.875, "c": 10.334}, "sites": [["K", "4c", 0.1635, 0.25, 0.0796], ["Ba", "4c", 0.4947, 0.25, 0.8021], ["As", "4c", 0.229, 0.25, 0.4184], ["O", "4c", 0.0116, 0.25, 0.4224], ["O", "4c", 0.3087, 0.25, 0.5716], ["O", "8d", 0.2022, 0.5131, 0.8413]], "relaxed_in": "r²SCAN", "starting_structure": "a calculated one from the Materials Project"}, "ground_state": {"method": "r²SCAN", "program": "our DFT code", "energy_above_hull_meV_per_atom": 0, "magnetic_order": "none"}, "run_times": {"this_property": ["Our DFT code, r²SCAN single point with Bader charges (28 atoms, 90 k-points): 17 s on 16 vCPUs (AMD EPYC)."]}}